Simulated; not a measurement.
{"formula": "BaAgScSe3", "space_group": "P2_1/m", "property": "point defect", "of": {"defect": "F on Se's site", "site": ["Se", "2e", 0.544, 0.25, 0.3568]}, "method": {"name": "r²SCAN+rVV10 supercell at one k-point, searched from several starting structures in PBEsol, corrected for its size, and set against HSE06's band edges", "program": "VASP 6.6.1, with our DFT code for the band edges and the permittivity, and pydefect 0.10.1 for the correction"}, "notes": ["F₂ is taken as no richer than at 1000 K and 1 bar, and all else is at 0 K.", "Only the nearest neighbours are listed, so longer bonds may be left out.", "The remaining notes are on the crystal's structure and ground state.", "r²SCAN+rVV10 puts Cu's and Ag's filled d levels too high, so such a compound's gap is typically 0.6 to 1.1 eV too narrow, and can close."], "caution": "Some of these results are doubtful; see the notes after them.", "values": {"host_band_gap_eV": 1.41, "stable_charges": [1, 0], "transition_levels": [{"charges": "+1/0", "above_valence_band_eV": 1.39, "below_conduction_band_eV": 0.03, "kind": "shallow donor"}], "formation_energy_with_fermi_level_at_valence_band_top_eV": {"+1": 0.86, "0": 2.25}, "formation_energy_with_fermi_level_in_mid_gap_eV": 1.57, "growth_for_these_energies": {"favours_the_defect": "most", "chemical_potentials_from_elements_at_0_K_eV": {"F": -4.31, "Se": -0.37}, "in_equilibrium_with": ["elemental Ag", "solid BaSc₂Se₄ (structure by analogy)", "solid BaAgSeF from the Materials Project"]}}, "structure": {"cell": {"a": 8.223, "b": 4.133, "c": 9.457, "beta": 107.6}, "sites": [["Ag", "2e", 0.0871, 0.25, 0.0933], ["Ba", "2e", 0.2249, 0.25, 0.7607], ["Sc", "2e", 0.6813, 0.25, 0.6533], ["Se", "2e", 0.1038, 0.25, 0.3732], ["Se", "2e", 0.544, 0.25, 0.3568], ["Se", "2e", 0.7278, 0.25, 0.9533]], "relaxed_in": "r²SCAN+rVV10", "starting_structure": "a calculated one from the Alexandria database"}, "ground_state": {"method": "r²SCAN+rVV10", "program": "our DFT code", "energy_above_hull_meV_per_atom": 0, "magnetic_order": "none"}, "notes_on_the_results": {"notes": ["Charges from +1 to −1 were calculated, in a supercell of 48 atoms whose images lie 10.5 Å apart. There, at one mean-value k-point, away from Γ, VASP relaxed twelve defect structures with PBEsol, and then, with r²SCAN+rVV10, the best at each charge that the defect held. A relaxation stops, often at its first step in the second functional, once it is predicted to gain under 4 meV more in the first or 8 meV in the second, and that gain is counted. One that runs out of steps may have up to 50 meV left. The size correction (after Kumagai and Oba) uses a static permittivity of 13.0 to 18.9 by axis. Of three sites it is on the one that is lowest at a charge of +1, by 0.20 and 0.53 eV in PBEsol. Its other charges were started only there, and on another site its levels may differ.", "Aligned by the mean electrostatic potential, HSE06's valence-band top lies 0.29 eV below r²SCAN+rVV10's, and its conduction-band bottom 0.25 eV above r²SCAN+rVV10's, whose gap is 0.87 eV with the supercell's settings. Unless it is said below, a deep level stays put while those edges move, so its depth changes by that edge's shift.", "The level (+1/0) is shallow: no deeper state of its electron was found by a search that began in PBEsol, and a hydrogen-like model with a calculated band mass of 0.52 free-electron masses binds it by roughly 0.027 eV.", "At a charge of +1, it has 1 Sc at 2.07 Å and 2 Ba at 2.82 to 2.85 Å, where Se had 3 Sc at 2.69 to 2.76 Å and 2 Ba at 3.22 Å (of which 2 Sc are now 3.52 Å away), and lies 0.7 Å off the site.", "At a charge of −1 the extra electrons spread widely from each of the search's usual starting structures that settled in PBEsol, whose conduction band lies too low. So four distorted starting structures were relaxed again at a k-point where that band lies 0.34 eV higher. None gave a settled structure with those electrons localised in the gap. A DX centre isn't ruled out.", "Another form of this crystal is 4 meV per atom lower, so this one may be unstable to a distortion that this supercell can't hold."], "on_the_method": {"known_error": "Twenty donors' levels were 0.15 eV from measured ones on average, but the seven deeper than 0.1 eV were 0.4 off and the worst 1.4; formation energies were 0.5 eV off for Schottky and Frenkel pairs, nearly all in halides, and a like calculation of neutral oxygen vacancies was 0.8 eV off."}}, "run_times": {"this_property": ["Our DFT code, r²SCAN single point, 2 runs (12 atoms): 12 s (36 k-points) and 22 s (120 k-points) on 4 vCPUs (AMD EPYC).", "Our DFT code, r²SCAN single point with band energies (12 atoms, 80 k-points, bands at 141 k-points): 20 s on 16 vCPUs (AMD EPYC).", "Our DFT code, r²SCAN single point with band energies (12 atoms, 80 k-points, bands at 21 k-points): 25 s on 4 vCPUs (AMD EPYC).", "Our DFT code, HSE06 single point with band energies (12 atoms, 48 k-points, bands at 1 k-point): 3.1 min on 16 vCPUs (AMD EPYC).", "Our DFT code, r²SCAN single point with band energies (12 atoms, 70 k-points, bands at 4 k-points): 17 s on 4 vCPUs (AMD EPYC).", "Our DFT code, r²SCAN DFPT Γ-point phonons, permittivity and Born charges with their ground state (12 atoms, 80 k-points, further k-points of its own for the field's response): 2.4 min on 16 vCPUs (AMD EPYC).", "pydefect, finite-size charge corrections, 11 runs: 2 s each on 4 vCPUs (AMD EPYC), summing to 22 s.", "Its runs, timed or not, include those on the perfect crystal, and any on an element, but not those behind its hull of competing phases."]}}